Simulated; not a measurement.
{"formula": "Ba4In2P", "space_group": "I4/mmm", "property": "electric field gradients and quadrupole couplings", "method": {"name": "r²SCAN", "program": "dft", "known_error": "These runs use the DFT code's usual PAW data, as the ground state did."}, "notes": ["The gradients are for atoms at rest. Vzz is the tensor's principal value of largest size. A coupling is the size of eQVzz/h, for the isotope's tabulated quadrupole moment Q (Stone, IAEA, INDC(NDS)-0833, 2021).", "Spin–orbit coupling is left out, which can move the gradients at and beside In. In our tests it moved some heavy elements' by next to nothing, and Bi's in Bi₂Se₃ by over half.", "The gradients are those of the magnetic state, whose order, uneven filling of the orbitals or slight distortion can give a site a gradient or an asymmetry that the structure's symmetry forbids. Where it makes a site's atoms differ, the largest is given. An NQR line leaves out the hyperfine field of that order, which would split it."], "caution": "Some of these results are doubtful; see the notes after them.", "structure": {"cell": {"a": 5.491, "c": 17.793}, "sites": [["Ba", "8g", 0, 0.5, 0.1109], ["In", "4e", 0, 0, 0.2577], ["P", "2a", 0, 0, 0]], "relaxed_in": "r²SCAN", "starting_structure": "a calculated one from the Alexandria database"}, "values": {"sites": {"Ba": {"Vzz_1e21_V_per_m2": 8.77, "asymmetry": 0.01, "isotope": "137Ba", "quadrupole_coupling_size_MHz": 50.0, "highest_NQR_line_MHz": 25.0}, "In": {"Vzz_1e21_V_per_m2": -14.8, "asymmetry": 0.0, "Vzz_axis": "along c", "isotope": "115In", "quadrupole_coupling_size_MHz": 276, "highest_NQR_line_MHz": 46.1}, "P": {"Vzz_1e21_V_per_m2": -0.16, "asymmetry": 0.0}}}, "ground_state": {"method": "r²SCAN", "program": "dft", "energy_above_hull_meV_per_atom": 95, "magnetic_order": "ferromagnetic", "kind_of_order_is_decided_in_this_method": false}, "notes_on_the_results": {"notes": ["At Ba and P, a coarser mesh of k-points may change the gradient by up to a quarter, or by 0.04 × 10²¹ V/m² where it is small.", "The remaining notes are on the crystal's structure and ground state.", "The magnetic order is undecided, since the lowest states are too close to rank with confidence. DFT often gives a metal weak moments that the real one lacks, so this one's may not be real."]}, "run_times": {"this_property": ["r²SCAN single point with electric field gradients (7 atoms, 1,728 k-points, spin-polarised): 3.5 min on 4 vCPUs (Intel Xeon).", "r²SCAN single point with electric field gradients on a coarser k-mesh as a check (7 atoms, 800 k-points, spin-polarised): 1.8 min on 4 vCPUs (Intel Xeon).", "Together these used 21 vCPU-minutes."]}}